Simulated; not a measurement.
{"material": "monolayer MoSi₂N₄ on Pt₃Sn(111)", "family": "contacts to monolayer semiconductors", "design": {"channel": "MoSi2N4", "contact": "Pt3Sn", "face": null}, "system": "monolayer MoSi₂N₄ on Pt₃Sn(111)", "channel": "MoSi₂N₄", "contact": "Pt₃Sn", "contact_structure": "L1₂", "contact_face": "(111)", "method": "One unstrained sheet on a slab of the contact, relaxed in r²SCAN+rVV10 by our DFT code, with 0.1 eV of Gaussian smearing, from a structure that the learned potential PET-MAD had chosen and relaxed. The free sheet's HSE06 band edges, with spin–orbit shifts from r²SCAN in VASP, are placed by the electrostatic potential at the sheet's innermost atoms. The values are the cells' weighted mean.", "check_against_measurements": {"summary": "Against published spectra of 18 monolayers on clean conductors (such as those of Bruix et al.), hole barriers were 0.20 eV off (root mean square, and 0.64 at worst), and the change from one channel to another 0.13 eV off, while three monolayer transistors' electron barriers (Xing et al. and Liu et al.) were 0.16 to 0.63 eV under the calculated ones. The change from one contact to another is much less sure: in those spectra it was 0.23 eV off, no better than predicting no change (0.20), and in devices, mostly of thicker flakes that were calculated as one sheet, it was 0.34 eV off against 0.42, a gain that rests on one laboratory's series, with only 5 of 14 large calculated changes measured at half their size or more. One more measured contact gave no result, as its relaxation didn't settle. A later comparison, with one spectrum each of MoSSe, WSSe, PtTe₂, phosphorene, arsenene and PbI₂ (such as that of Sakano et al.), was worse: their hole barriers were 0.38 eV off (0.73 for phosphorene), and a change of channel 0.41 eV, against 0.73 for predicting none. Beyond those, only the dichalcogenides of Mo and W, PtSe₂, InSe and GaSe were compared. The other properties, the metallic compounds and most of the other contacts weren't.", "properties": {"electron barrier": {"bar": "missed, with an error of 0.23 eV in a change of contact in spectra, against 0.20 for predicting no change, though it met the bar in devices and, over all the spectra, for a change of channel", "least_change_taken_as_resolved": "0.45 eV"}, "hole barrier": {"bar": "missed, with an error of 0.23 eV in a change of contact in spectra, against 0.20 for predicting no change, though it met the bar in devices and, over all the spectra, for a change of channel", "least_change_taken_as_resolved": "0.45 eV"}}, "failed": {"a barrier's change between two contacts, against spectra": "an error in a change of 0.23 eV, against a bar of 0.40 and 0.20 for predicting no change, though it beat that against devices"}}, "limits": "This is an ideal, clean and static contact to an undoped sheet, unlike a metal that is evaporated straight onto one. The free sheet's edges are moved rigidly, which leaves out the contact's screening of the gap and the mixing of their states. Barriers read from transistors can be far lower. Only pure Fe, Co and Ni have spin, and no charge density wave is looked for, though a contact's free top layer can relax into one. The sheet can shift one thin slab's work function by up to about 0.3 eV.", "definitions": "The electron barrier is the sheet's conduction edge less the Fermi level, and the hole barrier the Fermi level less its valence edge. The spacing is between the two facing planes of atoms. The work of separation parts the two without letting either relax.", "free_sheet": {"structure": "MoSi₂N₄ type (α₁)", "lattice_A": [2.889, 2.889], "ionisation_energy_eV": 5.873, "electron_affinity_eV": 3.496}, "values": {"electron_barrier_eV": 0.698, "hole_barrier_eV": 1.679, "work_function_of_slab_underside_eV": 5.23, "vacuum_level_change_on_adding_sheet_eV": -1.034, "rigid_work_of_separation_J_per_m2": 0.502, "spacing_between_outer_planes_A": 3.169}, "cells": [{"contact_thickness": "4 planes", "contact_strains": [0.0191, 0.0191], "area_A2": 28.92, "weight": 0.5, "values": {"electron_barrier_eV": 0.688, "hole_barrier_eV": 1.689, "work_function_of_slab_underside_eV": 5.214, "vacuum_level_change_on_adding_sheet_eV": -1.029, "rigid_work_of_separation_J_per_m2": 0.501, "spacing_between_outer_planes_A": 3.16}, "largest_force_eV_per_A": 0.023, "structure_from_learned_potential": {"cell_A": [[5.779, 0.0, 0.0], [-2.889, 5.004, 0.0], [0.0, 0.0, 30.558]], "symbols": ["Mo", "N", "Si", "N", "N", "Si", "N", "Mo", "N", "Si", "N", "N", "Si", "N", "Mo", "N", "Si", "N", "N", "Si", "N", "Mo", "N", "Si", "N", "N", "Si", "N", "Pt", "Pt", "Pt", "Sn", "Pt", "Pt", "Pt", "Sn", "Pt", "Pt", "Pt", "Sn", "Pt", "Pt", "Pt", "Sn"], "positions_A": [[2.891, 1.663, 20.057], [2.89, 3.33, 21.315], [2.889, 3.329, 23.052], [4.334, 2.496, 23.556], [2.891, 3.33, 18.778], [2.893, 3.329, 17.057], [4.34, 2.493, 16.549], [1.448, 4.162, 20.057], [1.445, 5.832, 21.317], [1.444, 5.831, 23.053], [2.89, 4.998, 23.556], [1.453, 5.836, 18.797], [1.453, 5.834, 17.088], [2.893, 5.0, 16.549], [5.78, 1.66, 20.064], [5.779, 3.33, 21.317], [5.778, 3.33, 23.053], [7.224, 2.496, 23.556], [5.78, 3.322, 18.797], [5.782, 3.323, 17.089], [7.224, 2.493, 16.549], [4.334, 4.162, 20.057], [4.335, 5.832, 21.317], [4.334, 5.831, 23.053], [5.779, 4.998, 23.558], [4.328, 5.836, 18.797], [4.333, 5.834, 17.089], [5.782, 4.997, 16.602], [0.004, 0.016, 13.956], [1.437, 2.494, 13.953], [4.356, 2.498, 13.957], [2.893, 0.0, 13.859], [0.0, 3.336, 11.658], [4.334, 0.834, 11.658], [1.445, 0.834, 11.658], [2.889, 3.336, 11.775], [2.889, 1.668, 9.434], [-1.445, 4.17, 9.434], [1.445, 4.17, 9.434], [0.0, 1.668, 9.366], [0.0, 0.0, 7.195], [1.445, 2.502, 7.195], [-1.445, 2.502, 7.195], [2.889, 0.0, 7.0]]}, "structure_after_dft": {"cell_A": [[5.779, 0.0, 0.0], [-2.889, 5.004, 0.0], [0.0, 0.0, 30.558]], "symbols": ["Mo", "N", "Si", "N", "N", "Si", "N", "Mo", "N", "Si", "N", "N", "Si", "N", "Mo", "N", "Si", "N", "N", "Si", "N", "Mo", "N", "Si", "N", "N", "Si", "N", "Pt", "Pt", "Pt", "Sn", "Pt", "Pt", "Pt", "Sn", "Pt", "Pt", "Pt", "Sn", "Pt", "Pt", "Pt", "Sn"], "positions_A": [[2.887, 1.663, 20.225], [2.887, 3.33, 21.469], [2.887, 3.33, 23.204], [4.331, 2.496, 23.7], [2.887, 3.33, 18.977], [2.887, 3.33, 17.237], [4.333, 2.495, 16.758], [1.442, 4.164, 20.225], [1.442, 5.832, 21.47], [1.442, 5.833, 23.204], [2.887, 4.999, 23.7], [1.442, 5.832, 18.981], [1.445, 5.834, 17.249], [2.887, 5.0, 16.758], [5.776, 1.662, 20.225], [5.776, 3.33, 21.47], [5.776, 3.33, 23.204], [7.221, 2.496, 23.7], [5.776, 3.332, 18.981], [5.776, 3.327, 17.249], [7.219, 2.496, 16.758], [4.331, 4.164, 20.225], [4.331, 5.832, 21.47], [4.332, 5.833, 23.204], [5.776, 4.999, 23.7], [4.332, 5.832, 18.981], [4.329, 5.834, 17.249], [5.776, 4.998, 16.755], [-0.026, -0.01, 13.585], [1.467, 2.485, 13.585], [4.338, 2.53, 13.585], [2.889, -0.001, 13.633], [0.0, 3.336, 11.321], [4.334, 0.834, 11.321], [1.445, 0.834, 11.321], [2.889, 3.336, 11.388], [2.889, 1.668, 9.09], [-1.445, 4.17, 9.09], [1.445, 4.17, 9.09], [0.0, 1.668, 9.017], [0.0, 0.0, 6.848], [1.445, 2.502, 6.848], [-1.445, 2.502, 6.848], [2.889, 0.0, 6.689]]}}, {"contact_thickness": "5 planes", "contact_strains": [0.0191, 0.0191], "area_A2": 28.92, "weight": 0.5, "values": {"electron_barrier_eV": 0.708, "hole_barrier_eV": 1.669, "work_function_of_slab_underside_eV": 5.245, "vacuum_level_change_on_adding_sheet_eV": -1.039, "rigid_work_of_separation_J_per_m2": 0.504, "spacing_between_outer_planes_A": 3.177}, "largest_force_eV_per_A": 0.025, "structure_from_learned_potential": {"cell_A": [[5.779, 0.0, 0.0], [-2.889, 5.004, 0.0], [0.0, 0.0, 32.849]], "symbols": ["Mo", "N", "Si", "N", "N", "Si", "N", "Mo", "N", "Si", "N", "N", "Si", "N", "Mo", "N", "Si", "N", "N", "Si", "N", "Mo", "N", "Si", "N", "N", "Si", "N", "Pt", "Pt", "Pt", "Sn", "Pt", "Pt", "Pt", "Sn", "Pt", "Pt", "Pt", "Sn", "Pt", "Pt", "Pt", "Sn", "Pt", "Pt", "Pt", "Sn"], "positions_A": [[4.334, 4.162, 22.348], [4.336, 5.832, 23.608], [4.336, 5.829, 25.344], [5.781, 4.996, 25.849], [4.329, 5.837, 21.088], [4.333, 5.835, 19.379], [5.782, 4.998, 18.891], [2.891, 6.666, 22.355], [2.891, 8.334, 23.608], [2.891, 8.332, 25.344], [4.336, 7.498, 25.847], [2.891, 8.328, 21.087], [2.893, 8.329, 19.379], [4.335, 7.498, 18.84], [7.227, 4.162, 22.348], [7.224, 5.832, 23.608], [7.224, 5.829, 25.344], [8.67, 4.996, 25.847], [7.232, 5.837, 21.087], [7.232, 5.835, 19.379], [8.672, 5.001, 18.84], [5.781, 6.668, 22.348], [5.78, 8.334, 23.606], [5.78, 8.332, 25.344], [7.225, 7.498, 25.847], [5.78, 8.335, 21.069], [5.782, 8.335, 19.348], [7.23, 7.499, 18.84], [-0.025, 0.016, 16.244], [1.454, 2.471, 16.24], [4.369, 2.526, 16.244], [2.894, 0.002, 16.153], [0.0, 3.336, 13.945], [4.334, 0.834, 13.945], [1.445, 0.834, 13.945], [2.889, 3.336, 14.048], [2.889, 1.668, 11.705], [-1.445, 4.17, 11.705], [1.445, 4.17, 11.705], [0.0, 1.668, 11.683], [0.0, 0.0, 9.445], [1.445, 2.502, 9.445], [-1.445, 2.502, 9.445], [2.889, 0.0, 9.419], [0.0, 3.336, 7.217], [4.334, 0.834, 7.217], [1.445, 0.834, 7.217], [2.889, 3.336, 7.0]]}, "structure_after_dft": {"cell_A": [[5.779, 0.0, 0.0], [-2.889, 5.004, 0.0], [0.0, 0.0, 32.849]], "symbols": ["Mo", "N", "Si", "N", "N", "Si", "N", "Mo", "N", "Si", "N", "N", "Si", "N", "Mo", "N", "Si", "N", "N", "Si", "N", "Mo", "N", "Si", "N", "N", "Si", "N", "Pt", "Pt", "Pt", "Sn", "Pt", "Pt", "Pt", "Sn", "Pt", "Pt", "Pt", "Sn", "Pt", "Pt", "Pt", "Sn", "Pt", "Pt", "Pt", "Sn"], "positions_A": [[4.33, 4.163, 22.554], [4.331, 5.832, 23.799], [4.331, 5.832, 25.533], [5.775, 4.998, 26.029], [4.332, 5.831, 21.31], [4.328, 5.834, 19.578], [5.776, 4.998, 19.081], [2.886, 6.666, 22.554], [2.886, 8.334, 23.799], [2.886, 8.334, 25.533], [4.331, 7.5, 26.029], [2.886, 8.335, 21.31], [2.886, 8.331, 19.578], [4.329, 7.5, 19.087], [7.22, 4.163, 22.554], [7.22, 5.832, 23.799], [7.22, 5.832, 25.533], [8.664, 4.998, 26.029], [7.219, 5.831, 21.31], [7.223, 5.834, 19.578], [8.665, 5.0, 19.087], [5.775, 6.666, 22.554], [5.775, 8.334, 23.799], [5.775, 8.334, 25.533], [7.22, 7.5, 26.029], [5.776, 8.334, 21.307], [5.776, 8.334, 19.568], [7.222, 7.499, 19.087], [-0.075, -0.007, 15.892], [1.489, 2.441, 15.892], [4.366, 2.571, 15.893], [2.889, -0.0, 15.957], [0.0, 3.336, 13.621], [4.334, 0.834, 13.621], [1.445, 0.834, 13.621], [2.889, 3.336, 13.693], [2.889, 1.668, 11.376], [-1.445, 4.17, 11.376], [1.445, 4.17, 11.376], [0.0, 1.668, 11.363], [0.0, 0.0, 9.126], [1.445, 2.502, 9.126], [-1.445, 2.502, 9.126], [2.889, 0.0, 9.064], [0.0, 3.336, 6.884], [4.334, 0.834, 6.884], [1.445, 0.834, 6.884], [2.889, 3.336, 6.694]]}}], "run_times": ["starting structure from the learned potential PET-MAD, 2 runs (44 to 48 atoms): 57 to 61 s each on 16 vCPUs (AMD EPYC, Intel Xeon).", "r²SCAN+rVV10 relaxation in our DFT code, 2 runs (44 to 48 atoms): 282 to 575 s each on 16 vCPUs (AMD EPYC).", "r²SCAN+rVV10 single point in our DFT code, 2 runs (44 to 48 atoms): 125 to 126 s each on 16 vCPUs (AMD EPYC).", "r²SCAN+rVV10 single points on the whole and its two parts in our DFT code, 2 runs (44 to 48 atoms): 140 to 236 s each on 16 vCPUs (AMD EPYC, Intel Xeon)."]}